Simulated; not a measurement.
{"material": "amorphous In₄₇Ga₃₇Zn₁₆ oxide", "family": "amorphous oxide semiconductors", "design": {"base": "In", "second": "Zn", "second_percent": 16, "third": "Ga", "third_percent": 37, "fourth": null, "fourth_percent": 0}, "nominal_atomic_percent": {"Ga": 15.29, "In": 19.42, "O": 58.68, "Zn": 6.61}, "method": "One cell of this glass, which learned potentials quenched from the melt and DFT then relaxed. One cell's values scatter about the glass's. Springs kept the hot anions from pairing. So fast a quench leaves more disorder than a real glass has, and the composition may really crystallise or unmix. VASP then calculated the cells in r²SCAN+rVV10 at one k-point, without spin. A cell counts as relaxed if no force is over 0.15 eV/Å. A learned potential proposes how the ions follow a strain or a field, and directions in which it slides are pinned. That can leave one cell's modulus a fifth too high. The moduli are Voigt's averages, an upper bound. Neighbours are counted within 1.32 times the cation's usual distance to its three nearest anions, and their means are over the cations. The mean bond length averages each kind of bond's median. The formation energy is from the elements' crystals and molecules, whose runs had their own cutoff and k-meshes, with no correction. The electrons' responses are plain r²SCAN's. ε∞ is from our DFT code, by perturbation theory on a 3×3×3 mesh, with the cells as VASP had relaxed them. The ions' part of κ is VASP's, with Born charges from a finite field at one k-point. The spectrum is VASP's, of independent electrons on a 3×3×3 mesh, with the empty bands raised by HSE06's shift. Tauc's line is fitted where α is 30,000 to 200,000 per cm, and no gap is given where it ends well below the cells' lowest transitions. The index is at 633 nm, from our DFT code's ε∞, with that spectrum's dispersion.", "check_against_measurements": {"summary": "Against measurements on dense films and bulk glasses of oxides and oxynitrides, this method's mean error, and its root-mean-square error in a change, were: density 1% low and 5% (45 cases); Young's modulus 18% low and 21% (29 cases); index 1% high and 3% (34 cases); dielectric constant κ 3% low and 37% (76 cases); Tauc gap 13% low and 23% (31 cases, and 1 with no value). Over amorphous materials of all sorts, they were 1% high and 2% for 50 bond lengths, and 1% high and 13% for 53 coordination numbers. No formation energy or thermal conductivity was compared. Those cases had ε∞ from VASP's finite field at one k-point, so the index and κ with our DFT code's ε∞ haven't been compared with measurements.", "properties": {"density": {"bar": "met", "least_change_taken_as_resolved": "12%"}, "Young's modulus": {"bar": "missed, with an error in a change of 21% (23% among films), against a bar of 11% and 64% for predicting no change", "least_change_taken_as_resolved": "26%"}, "refractive index": {"bar": "missed, with an error in a change of 4.1% among films, against a bar of 3.5% and 19% for predicting no change", "least_change_taken_as_resolved": "7%"}, "dielectric constant κ": {"bar": "missed, with an error in a change of 37% (45% among films), against a bar of 15% and 90% for predicting no change", "least_change_taken_as_resolved": "57%"}, "mean bond length": {"bar": "missed, with an error in a change of 2.7% among films, against a bar of 2% and 22% for predicting no change", "least_change_taken_as_resolved": "4%"}, "mean coordination number": {"bar": "missed, with an error in a change of 13% (15% among films), against a bar of 10% and 69% for predicting no change", "least_change_taken_as_resolved": "17%"}}}, "atoms_in_the_cell": {"Ga": 15, "In": 19, "O": 57, "Zn": 6}, "density_g_per_cm3": 5.961, "youngs_modulus_gpa": 84.122, "mean_coordination": 4.925, "mean_bond_length_angstrom": 2.047, "formation_energy_ev_per_atom": -1.803, "static_dielectric_constant": 13.438, "refractive_index": 2.069, "bulk_modulus_gpa": 89.521, "shear_modulus_gpa": 31.31, "electronic_dielectric_constant": 4.066, "hse06_gap_between_levels_at_gamma_ev": 2.416, "failures": [], "structure_from_the_learned_potential": {"cubic_cell_side_angstrom": 10.85, "positions_angstrom": {"Ga": [[5.928, 9.886, 4.704], [2.049, 0.612, 6.823], [3.793, 5.992, 1.842], [4.397, 7.425, 6.803], [7.533, 2.161, 4.852], [1.835, 3.164, 5.698], [6.235, 8.548, 8.917], [2.349, 3.406, 2.241], [7.218, 6.471, 6.721], [8.315, 3.563, 7.587], [4.039, 0.266, 9.027], [10.043, 8.5, 0.258], [0.045, 8.184, 4.897], [8.977, 10.331, 2.998], [1.617, 5.625, 4.038]], "In": [[9.312, 9.156, 7.537], [1.036, 4.75, 8.182], [1.169, 6.217, 0.171], [3.134, 8.741, 0.587], [6.773, 0.942, 7.715], [4.394, 0.731, 1.345], [7.885, 5.872, 9.904], [8.876, 5.467, 1.891], [1.583, 0.085, 3.429], [6.76, 8.657, 1.364], [4.916, 4.858, 4.747], [1.159, 0.721, 0.398], [4.374, 1.54, 4.865], [6.673, 2.857, 10.369], [10.303, 1.392, 8.071], [9.759, 4.889, 5.094], [1.435, 8.565, 8.189], [3.428, 8.344, 4.335], [4.887, 3.619, 7.743]], "O": [[10.692, 7.919, 6.685], [5.431, 8.238, 5.405], [2.811, 9.682, 9.508], [8.421, 4.131, 0.234], [0.914, 2.444, 1.646], [4.831, 7.447, 8.564], [5.993, 2.998, 4.182], [7.073, 7.736, 10.321], [4.263, 10.416, 4.048], [6.002, 4.737, 9.612], [9.38, 9.063, 4.35], [1.948, 5.522, 2.163], [5.232, 1.929, 9.001], [8.798, 9.397, 1.311], [0.825, 4.759, 6.094], [3.758, 3.359, 5.867], [8.086, 6.201, 5.156], [3.929, 7.806, 2.389], [9.513, 4.058, 3.166], [3.097, 1.363, 10.416], [2.84, 8.273, 6.541], [3.67, 2.074, 2.863], [9.701, 6.562, 0.244], [10.265, 8.987, 9.363], [6.104, 1.939, 1.227], [1.484, 9.042, 4.186], [3.672, 3.973, 1.007], [3.238, 4.439, 8.652], [10.491, 1.364, 10.128], [7.439, 8.143, 7.504], [5.445, 5.774, 6.565], [6.374, 0.643, 5.561], [8.184, 5.422, 7.892], [2.509, 10.548, 1.622], [8.923, 3.082, 5.82], [5.198, 5.205, 2.752], [1.008, 4.221, 10.311], [2.075, 1.246, 5.046], [3.798, 0.565, 7.175], [3.395, 6.648, 0.128], [0.976, 8.231, 0.773], [5.108, 9.74, 0.671], [8.731, 0.241, 7.259], [8.029, 2.22, 8.938], [1.36, 2.319, 7.319], [6.626, 3.004, 6.821], [3.222, 6.2, 4.724], [0.672, 10.495, 7.435], [1.662, 3.758, 3.957], [10.076, 3.577, 8.34], [10.645, 0.256, 2.427], [7.514, 6.904, 2.311], [7.07, 9.513, 3.331], [1.334, 6.642, 8.946], [8.54, 1.259, 3.565], [10.84, 6.488, 4.094], [5.789, 10.278, 8.769]], "Zn": [[4.355, 5.844, 9.569], [2.837, 3.304, 10.232], [10.073, 2.233, 2.709], [10.115, 3.279, 10.372], [7.981, 7.736, 3.976], [5.34, 3.347, 2.257]]}}, "structure_relaxed_by_dft": {"cubic_cell_side_angstrom": 10.807, "positions_angstrom": {"Ga": [[5.91, 9.844, 4.686], [2.04, 0.6, 6.805], [3.797, 5.967, 1.828], [4.358, 7.401, 6.779], [7.518, 2.148, 4.841], [1.826, 3.154, 5.682], [6.211, 8.521, 8.896], [2.336, 3.391, 2.217], [7.179, 6.453, 6.696], [8.289, 3.551, 7.563], [4.025, 0.283, 8.995], [9.994, 8.479, 0.246], [0.038, 8.146, 4.866], [8.932, 10.285, 2.977], [1.604, 5.602, 4.036]], "In": [[9.275, 9.135, 7.453], [1.036, 4.725, 8.165], [1.156, 6.201, 0.185], [3.132, 8.712, 0.565], [6.744, 0.944, 7.686], [4.381, 0.723, 1.357], [7.886, 5.843, 9.868], [8.856, 5.439, 1.907], [1.588, 0.091, 3.412], [6.698, 8.598, 1.37], [4.933, 4.849, 4.737], [1.148, 0.658, 0.373], [4.36, 1.54, 4.876], [6.655, 2.844, 10.35], [10.251, 1.397, 8.033], [9.719, 4.859, 5.087], [1.401, 8.525, 8.154], [3.421, 8.314, 4.301], [4.879, 3.634, 7.716]], "O": [[10.639, 7.838, 6.652], [5.429, 8.182, 5.381], [2.756, 9.68, 9.458], [8.389, 4.102, 0.258], [0.919, 2.402, 1.616], [4.781, 7.442, 8.546], [5.982, 2.997, 4.171], [7.035, 7.683, 10.295], [4.233, 10.375, 4.038], [5.995, 4.724, 9.569], [9.316, 9.046, 4.382], [1.947, 5.511, 2.159], [5.21, 1.947, 8.976], [8.735, 9.363, 1.289], [0.829, 4.765, 6.069], [3.745, 3.367, 5.846], [8.013, 6.127, 5.116], [3.979, 7.788, 2.367], [9.499, 4.024, 3.164], [3.091, 1.357, 10.389], [2.816, 8.289, 6.507], [3.66, 2.071, 2.867], [9.674, 6.531, 0.251], [10.194, 8.949, 9.3], [6.097, 1.907, 1.24], [1.473, 8.989, 4.131], [3.687, 3.968, 1.001], [3.215, 4.434, 8.612], [10.439, 1.335, 10.085], [7.404, 8.126, 7.467], [5.41, 5.739, 6.575], [6.348, 0.644, 5.538], [8.171, 5.411, 7.857], [2.515, 10.493, 1.617], [8.93, 3.037, 5.813], [5.203, 5.195, 2.747], [1.014, 4.204, 10.301], [2.05, 1.248, 5.036], [3.805, 0.593, 7.124], [3.371, 6.634, 0.122], [0.975, 8.229, 0.767], [5.096, 9.711, 0.614], [8.689, 0.26, 7.185], [8.0, 2.206, 8.911], [1.362, 2.314, 7.321], [6.607, 3.004, 6.778], [3.22, 6.182, 4.719], [0.636, 10.446, 7.375], [1.632, 3.732, 3.933], [10.044, 3.579, 8.33], [10.609, 0.218, 2.399], [7.482, 6.864, 2.306], [7.035, 9.488, 3.298], [1.295, 6.62, 8.92], [8.508, 1.252, 3.543], [10.764, 6.455, 4.042], [5.759, 10.247, 8.727]], "Zn": [[4.348, 5.824, 9.541], [2.837, 3.286, 10.187], [10.054, 2.207, 2.701], [10.09, 3.254, 10.369], [7.938, 7.699, 3.976], [5.336, 3.335, 2.255]]}}, "run_times": ["r²SCAN response to a field in our DFT code, 4 runs (97 to 99 atoms): 26 to 32 s each on one H100."]}